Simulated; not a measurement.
{"formula": "YPtP", "space_group": "P6_3/mmc", "property": "electric field gradients and quadrupole couplings", "method": {"name": "r²SCAN", "program": "dft", "known_error": "In our tests on 74 crystals, 83 quadrupole couplings of various elements lay typically 10% from the measured ones, and within 25% four times in five, though small ones can be far off."}, "notes": ["The gradients are for atoms at rest. Vzz is the tensor's principal value of largest size.", "Spin–orbit coupling is left out, which can move the gradients at and beside Pt. In our tests it moved some heavy elements' by next to nothing, and Bi's in Bi₂Se₃ by over half."], "caution": "Some of these results are doubtful; see the notes after them.", "structure": {"cell": {"a": 4.098, "c": 7.847}, "sites": [["Y", "2a", 0, 0, 0], ["Pt", "2c", "1/3", "2/3", 0.25], ["P", "2d", "1/3", "2/3", 0.75]], "relaxed_in": "r²SCAN", "starting_structure": "a calculated one from the Alexandria database"}, "values": {"sites": {"Y": {"Vzz_1e21_V_per_m2": -0.15, "asymmetry": 0.0}, "Pt": {"Vzz_1e21_V_per_m2": null}, "P": {"Vzz_1e21_V_per_m2": -3.02, "asymmetry": 0.0, "Vzz_axis": "along c"}}}, "ground_state": {"method": "r²SCAN", "program": "dft", "energy_above_hull_meV_per_atom": 9, "magnetic_order": "none"}, "notes_on_the_results": {"notes": ["In 10²¹ V/m², Vzz comes out as +33.8 (asymmetry 0.00) at Pt. That isn't given as a value, since it's what is left of large parts that cancel, on which our codes have disagreed.", "By Löwdin's projections, P's p orbital along the axis of Vzz holds 1.41 electrons, and the two across it 1.26 each on average. These counts move charge from anions to cations, so they compare only between sites with like neighbours, and to about 0.03 electron. In our tests an imbalance of under 0.2 electron followed the gradient poorly.", "At Y, a coarser mesh of k-points may change the gradient by up to a quarter, or by 0.04 × 10²¹ V/m² where it is small.", "The remaining notes are on the crystal's structure and ground state.", "The crystal lies 9 meV per atom above another structure of this formula, one from the Materials Project in space group P-6m2."]}, "run_times": {"this_property": ["r²SCAN single point with electric field gradients (6 atoms, 4,400 k-points): 8 s on 16 vCPUs (Intel Xeon).", "r²SCAN single point with electric field gradients (6 atoms, 2,048 k-points): 13 s on 4 vCPUs (AMD EPYC).", "r²SCAN single point (6 atoms, 1,008 k-points): 11 s on 4 vCPUs (AMD EPYC).", "Together these used 3.7 vCPU-minutes."]}}